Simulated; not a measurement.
{"formula": "Mn3PdO8", "space_group": "R-3m", "property": "effective masses", "method": {"name": "r²SCAN+U+rVV10 without spin–orbit coupling or phonons, as the bare bands' conductivity masses, averaged over each edge's carriers at 300 K", "program": "The DFT code and BoltzTraP2 26.3.1"}, "notes": ["A carrier's mass is the harmonic mean over directions.", "The distance to the next band is the least at one k-point, among the states within 0.1 eV of the edge.", "A density-of-states mass is that of one band with both spins which would hold as many carriers.", "The moments are held in their order, which a real crystal may have lost at 300 K. Another order, even of nearly the same energy, can halve or double a heavy mass.", "These masses can depend strongly on the U, and with the same U two codes differed by a quarter in one of our tests. Real carriers in such a crystal may hop as small polarons, which are left out.", "Coordinates of k are in the reciprocal axes of the conventional cell.", "The remaining notes are on the crystal's structure and ground state.", "In our tests on oxides, the gap in r²SCAN with a U missed measured ones by 0.5 eV on average, and was about as often too wide as too narrow.", "r²SCAN+U+rVV10 can choose the wrong magnetic order, or give one to a crystal that really has none."], "caution": "Some of these results are doubtful; see the notes after them.", "values": {"electron_mass_mₑ": 1.1, "electron_masses_by_direction_mₑ": {"in the ab plane": 0.9, "along c": 1.9}, "electron_density_of_states_mass_mₑ": 2.9, "effective_density_of_conduction_states_at_300_K_per_cm3": 1.2e+20, "conduction_bottom_at": "zone-boundary point k = (0, 0.5, 1)", "distance_to_the_next_conduction_band_of_its_spin_eV": 0.07, "distance_to_the_conduction_bottom_of_the_other_spin_eV": 0.0, "hole_mass_mₑ": 3.9, "hole_masses_by_direction_mₑ": {"in the ab plane": 3.7, "along c": 4.5}, "hole_density_of_states_mass_mₑ": 8.1, "effective_density_of_valence_states_at_300_K_per_cm3": 5.8e+20, "valence_top_at": "near k = (0, 0.41, 1.06)", "distance_to_the_next_valence_band_of_its_spin_eV": 0.15, "distance_to_the_valence_top_of_the_other_spin_eV": 0.37}, "structure": {"cell": {"a": 5.818, "c": 13.163}, "sites": [["Mn", "9d", 0.5, 0, 0.5], ["Pd", "3b", 0, 0, 0.5], ["O", "6c", 0, 0, 0.2384], ["O", "18h", 0.1604, 0.8396, 0.0937]], "relaxed_in": "r²SCAN+U+rVV10 (U = 1.7 eV on Mn)", "starting_structure": "a calculated one, made by putting other elements into a structure from the Materials Project or the Crystallography Open Database and relaxing it with the learned potential PET-OMat"}, "ground_state": {"method": "r²SCAN+U+rVV10", "program": "dft", "energy_above_hull_meV_per_atom": 81, "magnetic_order": "ferromagnetic", "kind_of_order_is_decided_in_this_method": false}, "notes_on_the_results": {"notes": ["The conduction band comes within 0.02 eV of its bottom at a point near k = (0, 0.41, 1.06) too.", "HSE06 puts a band edge in another valley, so the masses may differ from these.", "The gap of these bands, 1.80 eV, is well under HSE06's, 3.03, but HSE06 can overstate the gaps of such compounds, so either may be the nearer.", "The remaining notes are on the crystal's structure and ground state.", "The magnetic order is undecided, since the lowest states are too close to rank with confidence.", "The gap depends on the order: in r²SCAN+U+rVV10 and on the same k-points, another state, with opposed spins and no net moment, has a gap that is 0.13 eV wider."], "on_the_method": {"known_error": "We have no test on magnets or on bands as narrow as its holes', whose masses depend strongly on the functional and the U, and whose real carriers often hop as small polarons."}}, "run_times": {"this_property": ["r²SCAN+U+rVV10 single point with band energies, 7 runs (12 atoms, 400 k-points, spin-polarised): from 10 s (bands at 14 k-points) to 24 s (bands at 320 k-points) on 16 vCPUs (AMD EPYC), summing to 1.9 min.", "BoltzTraP2, band interpolation and Boltzmann transport (12 atoms, 10 bands, 567 irreducible k-points): 52 s on 4 vCPUs (AMD EPYC).", "Together these used 34 vCPU-minutes."]}}